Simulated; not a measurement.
{"material": "amorphous SiO₂/largely crystalline HfO₂ with an oxide layer of 75% Dy and 25% Al", "family": "dipole layers between amorphous silica and largely crystalline hafnia", "design": {"dopant": "Dy", "codopant": "Al", "share": 25}, "added_cations_1e14_per_cm2": {"Al": 1.81, "Dy": 5.44}, "method": "Learned potentials made this structure. NEP89 quenched the two films, and PET-MAD relaxed them, and then, with every mass set to 25 u, melted the middle of the stack at 5000 K, held it at 3200 K for 4.5 ps, cooled it to 1400 K in 9 ps and then to 100 K, and relaxed it. r²SCAN in our DFT code at 500 eV (PAW, Γ point, dipole correction) then relaxed it for up to 12 steps, towards 0.12 eV/Å. Atoms tagged 0 stayed where the potentials put them, and those tagged 2 moved as one body. The undoped stacks' and crystalline oxides' values were calculated beforehand in our DFT code, with the same PAW files. A threshold shift is the vacuum step of a blank, which is the same stack with a layer of HfO₂, less this stack's. The learned potential is poor for open 4f shells, so it melted Y in place of Dy, and only the DFT relaxation tells the two apart. There Dy is trivalent, with its 4f electrons held in the core, so their levels are left out of the gap.", "check_against_measurements": "This method missed its check: for six elements, differences between mean shifts were 0.32 V off, where 0.25 was allowed and predicting no change gives 0.44. That supports a large change's direction, and not its size. The other quantities are unchecked. Measured with Al alone, in other stacks: +40 mV for each 10¹⁴/cm² (Suarez-Segovia et al., IEEE Electron Device Letters), and +0.12 V for 0.56 nm of its oxide (Zheng et al., IEEE Transactions on Electron Devices, 2022). Measured with Dy alone, in other stacks: about −0.25 V from a 1 nm cap, of which an unknown share reached the interface (Van Elshocht et al., Journal of Vacuum Science and Technology B 27, 209, 2009).", "limits": "There is no silicon channel, gate metal or fixed charge, and the layer was put at the interface by hand. The potentials have no explicit long-range electrostatics. PET-MAD's energies favour large dipoles more than r²SCAN's do, so it probably exaggerates differences between layers. The slab's free faces can set its gap. The melt's height is fixed by an assumed volume for each oxide, which the added thickness mostly repeats.", "note": "This is one small glass. Its step scatters from glass to glass by 0.6 to 1.2 V, depending on the layer, so only the mean of many is a prediction. A state's shares are as our DFT code divides it among the atoms, and another division would give other shares.", "caution": "Some of these results are doubtful; see the notes after them.", "zero_of_the_shifts": "The blank only adds HfO₂ to HfO₂, which should shift nothing, yet its vacuum step lies 0.26 ± 0.05 V from that of the stack with no layer, for an unknown cause. So the zero of these shifts is unsure by about that much, and those from the blank were mostly more negative than the measured ones.", "threshold_shift_of_all_cells_V": {"mean": -0.287, "standard_error": 0.082, "cells": 128, "mean_from_the_stack_with_no_layer": -0.023}, "r2SCAN": {"vacuum_step_hafnia_less_silica_eV": -2.236, "slab_gap_eV": 3.422, "highest_filled_state_shares": {"O": 0.95, "Si": 0.02, "Hf": 0.0, "Dy": 0.02, "Al": 0.01}, "lowest_empty_state_shares": {"O": 0.4, "Si": 0.0, "Hf": 0.59, "Dy": 0.01, "Al": 0.0}, "threshold_shift_V": 0.541, "largest_force_left_eV_per_angstrom": 0.062, "dopants": {"Al": {"effective_coordination_number": 4.66, "oxygen_bond_angstrom": 1.816, "share_of_its_oxygens_on_Si": 0.4, "share_of_its_oxygens_on_Hf": 0.5}, "Dy": {"effective_coordination_number": 5.03, "oxygen_bond_angstrom": 2.264, "share_of_its_oxygens_on_Si": 0.34, "share_of_its_oxygens_on_Hf": 0.69}}, "Si_O_Si_bridges": 41, "oxygens_on_one_Si": 14, "O_O_bonds": 0}, "structure_from_the_learned_potentials": {"cell_angstrom": [10.5, 10.5, 29.0], "elements": "O O O O O Si Si O O O O O O O Si O O Si O O O Si Si Si Si O O Si O O O Si O Si O O O O O O O Si O O O Si O Si O O Si Si O O Si O Si O O Si Si O O O Si O Si O O Si O Si O O O O Hf Hf O Hf Hf O O O O O O O O Hf O O Hf Hf O Hf O Hf Hf O O O Hf O Hf Hf O Hf O Hf O O O O Hf O Hf Hf O Hf O Hf O Hf O O O O O O O O O O O O O O O Hf Hf Hf O O O O Dy Dy Dy O Dy Al O Dy O Al O O O O Dy O O O", "tags": "00010000110000011110000101110100111110010010011010111110110100111001111021121221221111122221212221111121122211212212122211121112221211222121211211111111111111111111", "positions_angstrom": [[8.595, 2.858, 5.191], [7.49, 2.323, 7.501], [4.572, 2.184, 7.785], [4.789, 6.289, 11.551], [8.938, 7.068, 8.442], [7.246, 3.088, 6.092], [4.482, 1.883, 6.196], [7.182, 4.684, 6.374], [6.66, 4.538, 18.465], [5.02, 0.087, 9.233], [0.291, 10.341, 7.855], [3.583, 8.041, 5.739], [9.866, 8.601, 6.149], [5.073, 6.066, 6.303], [10.054, 2.414, 5.793], [10.319, 4.562, 11.495], [3.72, 0.338, 12.628], [4.997, 1.708, 9.297], [3.874, 2.095, 10.407], [5.875, 2.416, 5.512], [7.478, 7.368, 6.341], [3.532, 6.531, 6.343], [8.811, 2.454, 8.423], [5.411, 7.809, 11.104], [6.568, 6.095, 6.877], [8.932, 3.786, 9.289], [2.587, 10.414, 10.329], [3.013, 10.059, 13.877], [2.935, 6.519, 7.864], [3.517, 4.775, 9.777], [10.207, 0.818, 5.455], [3.209, 9.513, 6.326], [4.161, 3.989, 12.464], [9.904, 7.023, 16.8], [2.96, 5.919, 14.829], [1.933, 2.105, 12.087], [9.015, 1.166, 9.303], [2.65, 5.409, 5.529], [6.499, 6.269, 8.498], [6.347, 2.26, 10.015], [4.184, 0.282, 5.951], [2.167, 3.931, 6.07], [1.108, 5.876, 9.642], [8.343, 9.506, 7.968], [10.048, 2.59, 7.403], [7.685, 6.752, 9.508], [6.14, 2.108, 12.807], [9.527, 10.202, 8.865], [8.138, 5.722, 10.657], [0.786, 3.398, 5.367], [3.752, 5.043, 11.341], [3.002, 1.133, 11.379], [9.636, 9.525, 10.331], [4.221, 8.311, 10.129], [0.795, 5.851, 11.246], [2.064, 4.099, 7.705], [3.701, 9.651, 9.402], [3.284, 7.951, 17.637], [1.741, 9.798, 5.731], [8.872, 4.284, 10.814], [8.673, 8.107, 7.173], [3.147, 9.31, 7.929], [0.318, 7.123, 12.009], [5.456, 8.389, 12.586], [9.041, 10.272, 11.722], [3.262, 2.797, 5.666], [2.335, 5.307, 8.775], [6.856, 7.864, 10.371], [7.566, 0.425, 11.442], [7.043, 1.947, 11.491], [9.074, 9.244, 12.942], [0.245, 10.005, 6.265], [3.968, 2.713, 23.743], [2.017, 3.792, 16.957], [9.424, 0.51, 18.031], [1.527, 2.712, 23.803], [4.001, 0.888, 19.701], [2.676, 4.461, 23.377], [9.176, 7.961, 21.789], [4.851, 9.311, 16.736], [0.088, 6.211, 22.279], [9.217, 9.716, 23.739], [4.513, 2.949, 17.713], [5.722, 5.469, 14.193], [8.576, 6.182, 16.503], [2.632, 5.328, 19.11], [6.375, 8.104, 17.691], [9.216, 2.716, 23.741], [6.775, 2.714, 23.796], [2.675, 0.961, 23.376], [6.456, 0.964, 21.978], [10.486, 2.187, 19.955], [7.922, 4.463, 23.37], [0.958, 0.614, 18.925], [1.526, 9.71, 23.802], [0.089, 2.713, 22.273], [9.179, 0.97, 21.785], [8.648, 0.754, 19.833], [1.216, 3.901, 18.746], [1.409, 10.462, 13.85], [3.77, 2.782, 14.895], [5.047, 2.666, 20.178], [2.675, 7.96, 23.379], [4.192, 0.467, 17.766], [5.476, 3.449, 14.049], [5.338, 6.214, 22.269], [6.452, 4.464, 21.979], [7.923, 7.962, 23.371], [9.814, 4.43, 18.602], [3.064, 1.951, 16.645], [3.928, 0.964, 21.791], [2.398, 2.175, 19.19], [6.776, 6.214, 23.794], [3.969, 9.716, 23.748], [6.397, 7.956, 19.636], [3.927, 7.967, 21.792], [4.656, 4.502, 19.141], [7.925, 0.964, 23.368], [1.204, 0.962, 21.987], [0.091, 9.711, 22.272], [6.63, 3.478, 15.706], [8.251, 4.551, 19.672], [1.465, 0.86, 17.069], [5.338, 2.713, 22.27], [7.712, 2.428, 19.446], [2.467, 9.978, 19.702], [10.383, 9.677, 20.177], [1.202, 4.464, 21.991], [1.528, 6.211, 23.809], [3.971, 6.214, 23.745], [5.259, 9.695, 20.136], [6.776, 9.714, 23.797], [0.817, 6.286, 16.962], [0.304, 6.698, 20.193], [9.173, 4.469, 21.786], [3.924, 4.467, 21.789], [9.217, 6.213, 23.75], [4.601, 5.497, 17.348], [1.204, 7.958, 21.99], [4.494, 7.086, 13.797], [5.337, 9.714, 22.273], [2.808, 6.112, 16.8], [6.547, 0.093, 16.685], [6.454, 7.964, 21.98], [2.868, 8.438, 13.721], [3.728, 10.414, 15.308], [6.524, 2.274, 17.441], [8.359, 9.414, 16.979], [0.348, 8.436, 13.678], [8.093, 3.194, 11.683], [2.182, 3.943, 13.808], [0.666, 1.466, 13.192], [7.93, 9.324, 19.672], [2.364, 7.704, 19.813], [9.646, 7.987, 18.118], [9.427, 7.907, 19.894], [2.25, 5.43, 11.944], [9.904, 8.226, 15.663], [9.96, 1.029, 12.09], [7.996, 6.614, 19.854], [6.513, 5.761, 16.3], [0.672, 2.699, 14.378], [5.192, 6.325, 20.123], [5.252, 7.823, 15.413]]}, "structure_after_r2SCAN": {"cell_angstrom": [10.5, 10.5, 29.0], "elements": "O O O O O Si Si O O O O O O O Si O O Si O O O Si Si Si Si O O Si O O O Si O Si O O O O O O O Si O O O Si O Si O O Si Si O O Si O Si O O Si Si O O O Si O Si O O Si O Si O O O O Hf Hf O Hf Hf O O O O O O O O Hf O O Hf Hf O Hf O Hf Hf O O O Hf O Hf Hf O Hf O Hf O O O O Hf O Hf Hf O Hf O Hf O Hf O O O O O O O O O O O O O O O Hf Hf Hf O O O O Dy Dy Dy O Dy Al O Dy O Al O O O O Dy O O O", "tags": "00010000110000011110000101110100111110010010011010111110110100111001111021121221221111122221212221111121122211212212122211121112221211222121211211111111111111111111", "positions_angstrom": [[8.595, 2.858, 5.191], [7.49, 2.323, 7.501], [4.572, 2.184, 7.785], [4.806, 6.273, 11.514], [8.938, 7.068, 8.442], [7.246, 3.088, 6.092], [4.482, 1.883, 6.196], [7.182, 4.684, 6.374], [6.749, 4.428, 18.371], [5.032, 0.072, 9.231], [0.291, 10.341, 7.855], [3.583, 8.041, 5.739], [9.866, 8.601, 6.149], [5.073, 6.066, 6.303], [10.054, 2.414, 5.793], [10.317, 4.53, 11.491], [3.77, 0.302, 12.578], [5.015, 1.692, 9.28], [3.898, 2.088, 10.391], [5.875, 2.416, 5.512], [7.478, 7.368, 6.341], [3.532, 6.531, 6.343], [8.811, 2.454, 8.423], [5.423, 7.805, 11.081], [6.568, 6.095, 6.877], [8.915, 3.79, 9.286], [2.588, 10.413, 10.313], [3.074, 10.013, 13.821], [2.935, 6.519, 7.864], [3.526, 4.767, 9.756], [10.207, 0.818, 5.455], [3.209, 9.513, 6.326], [4.201, 3.969, 12.426], [9.986, 6.896, 16.756], [2.994, 5.871, 14.778], [1.977, 2.09, 12.09], [9.018, 1.166, 9.304], [2.65, 5.409, 5.529], [6.499, 6.269, 8.498], [6.372, 2.23, 9.996], [4.184, 0.282, 5.951], [2.167, 3.931, 6.07], [1.103, 5.854, 9.643], [8.343, 9.506, 7.968], [10.048, 2.59, 7.403], [7.69, 6.747, 9.503], [6.139, 2.037, 12.774], [9.527, 10.202, 8.865], [8.137, 5.72, 10.663], [0.786, 3.398, 5.367], [3.77, 5.022, 11.314], [3.032, 1.12, 11.356], [9.662, 9.516, 10.324], [4.217, 8.306, 10.13], [0.806, 5.805, 11.243], [2.064, 4.099, 7.705], [3.706, 9.645, 9.394], [3.386, 7.879, 17.598], [1.741, 9.798, 5.731], [8.862, 4.276, 10.812], [8.673, 8.107, 7.173], [3.147, 9.31, 7.929], [0.356, 7.087, 12.004], [5.482, 8.362, 12.571], [9.082, 10.26, 11.714], [3.262, 2.797, 5.666], [2.335, 5.307, 8.775], [6.87, 7.87, 10.357], [7.602, 0.395, 11.436], [7.061, 1.911, 11.467], [9.136, 9.238, 12.941], [0.245, 10.005, 6.265], [4.057, 2.593, 23.652], [2.074, 3.698, 16.888], [9.511, 0.396, 17.949], [1.616, 2.592, 23.713], [4.077, 0.786, 19.611], [2.765, 4.342, 23.287], [9.265, 7.841, 21.698], [4.958, 9.251, 16.651], [0.176, 6.091, 22.188], [9.306, 9.597, 23.649], [4.602, 2.871, 17.617], [5.777, 5.418, 14.136], [8.695, 6.02, 16.435], [2.734, 5.231, 19.032], [6.491, 8.007, 17.594], [9.305, 2.596, 23.651], [6.864, 2.594, 23.706], [2.764, 0.841, 23.286], [6.545, 0.844, 21.888], [10.57, 2.067, 19.888], [8.011, 4.343, 23.28], [1.036, 0.497, 18.828], [1.615, 9.59, 23.712], [0.178, 2.593, 22.183], [9.268, 0.85, 21.695], [8.733, 0.652, 19.745], [1.303, 3.821, 18.674], [1.474, 10.433, 13.809], [3.814, 2.748, 14.841], [5.135, 2.551, 20.087], [2.764, 7.84, 23.289], [4.311, 0.405, 17.688], [5.515, 3.405, 13.996], [5.426, 6.094, 22.178], [6.54, 4.344, 21.889], [8.012, 7.843, 23.281], [9.89, 4.313, 18.549], [3.135, 1.874, 16.575], [4.017, 0.844, 21.701], [2.47, 2.069, 19.074], [6.864, 6.094, 23.704], [4.058, 9.596, 23.658], [6.488, 7.851, 19.536], [4.016, 7.848, 21.702], [4.756, 4.405, 19.034], [8.014, 0.844, 23.278], [1.293, 0.843, 21.897], [0.18, 9.591, 22.182], [6.683, 3.418, 15.637], [8.328, 4.442, 19.596], [1.578, 0.715, 16.986], [5.427, 2.593, 22.18], [7.811, 2.326, 19.365], [2.547, 9.874, 19.611], [10.472, 9.541, 20.091], [1.291, 4.344, 21.901], [1.617, 6.091, 23.719], [4.06, 6.094, 23.655], [5.33, 9.57, 20.044], [6.865, 9.594, 23.706], [0.914, 6.196, 16.977], [0.395, 6.571, 20.113], [9.262, 4.35, 21.696], [4.013, 4.348, 21.699], [9.306, 6.093, 23.66], [4.687, 5.42, 17.268], [1.293, 7.838, 21.9], [4.531, 7.02, 13.744], [5.426, 9.594, 22.183], [2.903, 6.065, 16.746], [6.64, 0.004, 16.603], [6.542, 7.845, 21.89], [2.917, 8.394, 13.674], [3.812, 10.357, 15.245], [6.613, 2.181, 17.35], [8.449, 9.311, 16.897], [0.41, 8.408, 13.651], [8.079, 3.185, 11.683], [2.223, 3.898, 13.784], [0.707, 1.44, 13.178], [8.009, 9.227, 19.591], [2.469, 7.612, 19.744], [9.696, 7.866, 18.054], [9.515, 7.786, 19.818], [2.264, 5.374, 11.927], [9.999, 8.107, 15.624], [9.994, 1.022, 12.079], [8.083, 6.508, 19.785], [6.606, 5.677, 16.212], [0.712, 2.654, 14.378], [5.29, 6.218, 20.038], [5.297, 7.746, 15.356]]}, "notes_on_the_results": {"known_limit": "Where our DFT code holds a lanthanide's 4f shell in the core, it uses pslibrary's PAW files with an added f projector. That projector was set by agreement with VASP, so a repeat in VASP isn't wholly independent. "}, "run_times": ["melt and quench of 2 cells with the learned potential PET-MAD, 64 runs (164 atoms): 2,226 to 5,604 s each on 4 vCPUs (AMD EPYC, Intel Xeon).", "r²SCAN relaxation in our DFT code, 128 runs (164 atoms): 126 to 999 s each on 16 vCPUs (AMD EPYC, Intel Xeon).", "HSE06 single point in our DFT code, 4 runs (164 atoms): 630 to 1,630 s each on 16 vCPUs (AMD EPYC, Intel Xeon)."]}